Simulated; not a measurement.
{"formula": "C6H7N3O3", "space_group": "P2_12_12_1", "property": "point defect", "of": {"defect": "C vacancy", "site": ["C", "4a", 0.14, 0.228, 0.808]}, "method": {"name": "r²SCAN+rVV10 supercell at one k-point, searched from several starting structures in PBEsol, corrected for its size, and set against HSE06's band edges", "program": "VASP 6.6.1, with our DFT code for the band edges and the permittivity, and pydefect 0.10.1 for the correction"}, "notes": ["Only the nearest neighbours are listed, so longer bonds may be left out.", "The remaining notes are on the crystal's structure and ground state.", "In a crystal of molecules, the gap in r²SCAN+rVV10 was typically 35 to 45% narrower than by G₀W₀ in our tests."], "caution": "Some of these results are doubtful; see the notes after them.", "values": {"stable_charges": null, "transition_levels": null, "formation_energy_with_fermi_level_at_valence_band_top_eV": null, "formation_energy_with_fermi_level_in_mid_gap_eV": null}, "structure": {"cell": {"a": 5.675, "b": 7.044, "c": 17.011}, "sites": [["C", "4a", 0.0541, 0.0091, 0.1188], ["C", "4a", 0.0587, 0.1445, 0.1883], ["C", "4a", 0.0552, 0.8134, 0.4147], ["C", "4a", 0.14, 0.228, 0.808], ["C", "4a", 0.1767, 0.6575, 0.27], ["C", "4a", 0.1949, 0.1344, 0.8857], ["H", "4a", -0.0033, 0.9101, 0.461], ["H", "4a", 0.008, 0.1571, 0.7724], ["H", "4a", 0.0538, 0.3836, 0.3714], ["H", "4a", 0.0653, 0.1743, 0.9301], ["H", "4a", 0.2024, 0.1196, 0.2293], ["H", "4a", 0.1777, 0.6366, 0.2069], ["H", "4a", 0.2326, 0.9691, 0.1015], ["O", "4a", 0.0514, 0.6227, 0.4423], ["O", "4a", 0.1055, 0.3219, 0.148], ["O", "4a", 0.1265, 0.4304, 0.8097], ["N", "4a", -0.0277, 0.2234, 0.5324], ["N", "4a", 0.1011, 0.8298, 0.9241], ["N", "4a", 0.1868, 0.9266, 0.8715]], "relaxed_in": "r²SCAN+rVV10", "starting_structure": "a measured one from the Crystallography Open Database"}, "ground_state": {"method": "r²SCAN+rVV10", "program": "our DFT code", "energy_above_hull_meV_per_atom": 459, "magnetic_order": "none"}, "notes_on_the_results": {"notes": ["Charges from +2 to −2 were calculated, in a supercell of 152 atoms whose images lie 9.0 Å apart. There, at one mean-value k-point, away from Γ, VASP relaxed ten defect structures with PBEsol, and then, with r²SCAN+rVV10, the best at each charge that the defect held. A relaxation stops, often at its first step in the second functional, once it is predicted to gain under 4 meV more in the first or 8 meV in the second, and that gain is counted. One that runs out of steps may have up to 50 meV left. The size correction (after Kumagai and Oba) uses a static permittivity taken as 2.8 to 3.1 by axis. In our DFT code's perturbation theory with r²SCAN a polar vibration is too near zero in frequency to fix the permittivity, and that vibration is taken as real and very soft. Of two sites it is on the one that is lowest at a charge of 0, by 2.24 eV in PBEsol. Its other charges were started only there, and on another site its levels may differ. Of the six sites that C has, only three were calculated.", "The band edges are HSE06's, by our DFT code, 5.2 eV apart. Aligned by the mean electrostatic potential, HSE06's valence-band top lies 0.64 eV below r²SCAN+rVV10's, and its conduction-band bottom 0.54 eV above r²SCAN+rVV10's, whose gap is 4.04 eV with the supercell's settings. Unless it is said below, a deep level stays put while those edges move, so its depth changes by that edge's shift.", "The defect's levels aren't settled, since at a charge of −1 and −2 a run didn't finish or didn't settle.", "The study goes on without counting those runs of the defect, so none of the numbers below is settled. That leaves no calculated state at a charge of −1 and −2, though one there may be stable. It may lie far lower, so any formation energy below may be far too high, and any charge beyond those that were calculated is a guess. The states that are counted give no level in the gap.", "At a charge of 0, one H atom nearby moves 1.4 Å, into the empty site, and then has 1 C at 1.09 Å.", "Formation energy, not settled: −0.70 eV with the Fermi level in mid-gap (−0.70 eV at the valence-band top and −0.70 eV at the conduction-band bottom), with a chemical potential, counted from the element at 0 K, of 0.00 eV for C, in equilibrium with elemental C, solid C₃H₃O₃N₃ from the Materials Project, solid NH₄CH₂O₂N from the Materials Project and solid NH₄HCO₃ from the Materials Project. By these energies the crystal can't form from H₂, N₂ and O₂ at 1000 K and 1 bar (−0.71 eV for H, −1.03 eV for N and −1.10 eV for O), so, of the growths that its competing phases allow, the one that needs the least of those gases is taken, whether or not it is the best. Where the energy is below zero, the defect would form until it had moved the Fermi level. These energies put the crystal 458 meV per atom above its competing phases of other formulas, so it is taken as level with them, which narrows the chemical potentials' range or fixes them.", "At a charge of −2 at least one starting structure didn't settle, or rearranged the whole cell, and is left out. It didn't settle on every site, so a lower one may have been missed.", "The remaining notes are on the crystal's structure and ground state.", "The crystal's relaxation moved far from the starting structure.", "Its volume ends 8% smaller than in the measured structure from which it began. The calculation leaves out thermal and zero-point expansion."], "on_the_method": {"known_error": "This sort of defect wasn't checked systematically, but donors' levels deeper than 0.1 eV were 0.4 eV from measured ones on average, and anion vacancies' 0.6 eV; formation energies were 0.5 eV off for Schottky and Frenkel pairs, nearly all in halides, and a like calculation of neutral oxygen vacancies was 0.8 eV off."}}, "run_times": {"this_property": ["Our DFT code, r²SCAN single point (76 atoms, 12 k-points): 41 s on 4 vCPUs (Intel Xeon).", "Our DFT code, r²SCAN single point (76 atoms, 64 k-points): 64 s on 16 vCPUs (Intel Xeon).", "Our DFT code, r²SCAN single point with band energies, 4 runs (76 atoms): from 15 s (12 k-points, bands at 6 k-points) to 32 s (12 k-points, bands at 17 k-points) on 16 vCPUs (Intel Xeon), summing to 92 s.", "Our DFT code, HSE06 single point with band energies (76 atoms, 8 k-points, bands at 1 k-point): 2.8 min on 16 vCPUs (Intel Xeon).", "Our DFT code, r²SCAN DFPT Γ-point phonons, permittivity and Born charges with their ground state (76 atoms, 12 k-points, further k-points of its own for the field's response): 4.0 min on 16 vCPUs (Intel Xeon).", "pydefect, finite-size charge corrections, 6 runs: 1 to 3 s each on 4 vCPUs, summing to 12 s.", "Its runs, timed or not, include those on the perfect crystal, and any on an element, but not those behind its hull of competing phases."]}}